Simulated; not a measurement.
{"fragment": "Rh(CH3C(O)CHC(CH2)O)(acac)2", "formula": "RhC15H20O6", "covered_by": "B*, 37 in the cell, or 23.5 a nm²", "abbreviations": {"acac": "acetylacetonate, C5H7O2"}, "face": "Rh(111)", "about": "Part of a network of reactions for the thermal atomic layer deposition of Rh on itself. The slab was cut from the crystal at rev-vdW-DF2's lattice (a = 3.811 Å), and is 6.6 Å thick, with its lowest 50% of atoms held. In rev-vdW-DF2's tests of this slab with Cl, CO and an adatom, a finer k-mesh than the energies' moved an energy of adsorption by up to 0.01 eV (0.6%), a wider cell (where the site was the same) by 0.04 eV (2.1%), and more held layers by 0.06 eV (3.0%), where the percentages are of those energies' mean size. The clean slab has no moment in rev-vdW-DF2, but r²SCAN+rVV10 has a magnetic state that is 3 meV an atom lower, which isn't used.", "method": "Plane-wave PAW DFT in our DFT code. rev-vdW-DF2 made the structures and vibrations, from starts that learned potentials proposed, and r²SCAN+rVV10, optB88-vdW and RPBE are single points on those structures. optB88-vdW is close kin to rev-vdW-DF2, so their agreement shows little. RPBE has no dispersion, so it binds large fragments too weakly, to the slab and to each other. A star marks what is adsorbed. Energies are electronic, with no zero-point energy unless they say so. PET-MAD ran with D3 dispersion. The slab is Rh100, with its lowest 50 atoms held, in a cell of 1.57 nm² by 30 Å, with a dipole correction. Its k-mesh is 2×2 shifted for structures and 3×3 for energies, which are extrapolated from a Gaussian smearing of 0.2 eV. Each energy had a search for lower electronic states. rev-vdW-DF2's also tested for a magnet, and the other methods have spin only where it found one. In a bond or a structure the slab's atoms are marked (s) and the layer's (l), and z is from the slab's highest atom under the layer alone. Atoms count as bonded within 1.22 times the sum of their covalent radii plus 0.1 Å, and hollows of different stacking aren't told apart. Wavenumbers are with the slab held still, so by the reduced mass the stretch of a bond to one of its atoms is too low, by up to about half where that atom is much the lighter. The layer is held still too, so the stretch of a heavy atom's bond to one of its light atoms can be several times too low. The layer serves as the surface. Its atoms stay near their places in the lowest arrangement found in which all touch the slab, and none of the slab's moves by over about 1.8 Å. Each energy is taken against that layer alone. Whatever the equation names is added to the whole layer. Whether such a layer would form, or last at a process's temperature, isn't tested here.", "the_layer_alone_in_rev-vdW-DF2": {"copies_by_their_bonds": {"B to 3 Rh": 19, "B to 2 Rh": 11, "B to 1 Rh": 7}, "contacts_of_bonding_length_between_copies": {"B–B": 61}}, "known_errors": ["Against 9 binding energies of H, O and small molecules on Ru, Rh and Ir, derived from measurements, the mean absolute error was 0.33 eV (29% of the mean size) in rev-vdW-DF2, 0.49 (43%) in r²SCAN+rVV10, 0.33 (29%) in optB88-vdW and 0.29 (25%) in RPBE. In rev-vdW-DF2, all of them were too strong. RPBE's error is mostly that of NH₃ and two alkanes, which it binds too weakly or not at all. In rev-vdW-DF2, 7 differences between them of over 0.2 eV (0.61 on average) were 25% off, and 100% had the right sign. So rev-vdW-DF2 missed our pass mark (0.2 eV and 25%, with differences under 50% off and 85% right in sign). Trends between faces are barely tested. No measured case had a halogen, a precursor or a large ligand, or was on Mo or a compound.", "In all 26 whole reactions that were checked against tabulated enthalpies (of metal halides, carbonyls and RuO₄), all four methods put the way from the gaseous precursor to the film too far uphill, by a mean 1.6 to 1.9 eV a molecule (47% to 57% of the mean size). Their spread doesn't show this error, and how it's shared among the steps is unknown.", "That check is of clean faces. Among spectators only two values were checked, water's binding among O on Ru and CO's barrier to burning among O on Rh (with 0.44 of a layer, against the measured 0.5), and the mean absolute error was 0.18 eV (20% of the mean size) in rev-vdW-DF2, 0.33 (37%) in r²SCAN+rVV10, 0.18 (21%) in optB88-vdW and 0.27 (30%) in RPBE. These are too few for a pass.", "A lower arrangement may exist. A fragment that is no step's reactant has seldom had such a start.", "Of 161 random states and tops on covered faces, a search twice as long from another seed found one lower by over 0.1 eV for 29 (18%), by 1.12 eV at most, and only a higher one for 25. It found one for 1 of the 2 that had none.", "In 14 random cases with no spin in the narrower cells, VASP's r²SCAN+rVV10 gave the saddles' heights over their two ends within 0.008 eV of this program's on average (1.0% of their mean size), and 0.04 eV at worst."], "search": "The learned potential PET-MAD relaxed 112 starts, and then 96 changes to the lowest. Another learned potential relaxed the lowest again, with more starts. DFT relaxed 3 of the proposed structures. The given state is from one that was taken from the path of a step.", "reaction": "Rh(solid) + 15 CH4(g) + 6 H2O(g) → Rh(CH3C(O)CHC(CH2)O)(acac)2* + 26 H2(g)", "its_energy_eV": {"covered": {"rev-vdW-DF2": 12.65, "r²SCAN+rVV10": 14.42, "optB88-vdW": 12.06, "RPBE": 19.05, "range": "6.99 eV, 48% of their mean size (2.36 eV without RPBE)", "signs": "agree"}, "clean": {"rev-vdW-DF2": 13.6, "r²SCAN+rVV10": 14.45, "optB88-vdW": 13.03, "RPBE": 21.81}}, "rise_from_the_clean_face_eV": {"rev-vdW-DF2": -0.95, "r²SCAN+rVV10": -0.03, "optB88-vdW": -0.97, "RPBE": -2.76, "range": "2.73 eV, 232% of their mean size (0.94 eV without RPBE)", "signs": "too near zero to tell"}, "in_rev-vdW-DF2": {"bonded": "Rh to 3 B; C to 1 B (×3); O to 1 B (×2)", "bonded_on_the_clean_face": "Rh to 1 Rh; C to 1 Rh (×8); O to 1 Rh (×5)", "bonds_to_the_slab_Å": {"Rh1–B(l)": [2.09, 2.12, 2.42], "C2–B(l)": [1.61], "C7–B(l)": [1.63], "C9–B(l)": [1.6], "O14–B(l)": [1.37], "O34–B(l)": [1.44]}, "own_bonds_Å": {"C2–C5": 1.47, "Rh1–O6": 2.08, "C5–O6": 1.25, "C5–C7": 1.49, "C7–C9": 1.55, "C9–C10": 1.52, "C9–O14": 1.45, "C15–C19": 1.51, "Rh1–O20": 2.09, "C19–O20": 1.28, "C19–C21": 1.4, "C21–C23": 1.4, "C23–C24": 1.51, "Rh1–O28": 2.02, "C23–O28": 1.29, "C29–C33": 1.49, "C33–O34": 1.31, "C33–C35": 1.38, "C35–C37": 1.43, "C37–C38": 1.51, "Rh1–O42": 2.22, "C37–O42": 1.26}, "bader_charge_e": -2.88, "bader_charges_e": {"Rh1": 0.83, "C2": -0.5, "C5": 0.84, "O6": -1.06, "C7": -0.54, "C9": -0.12, "C10": 0.03, "O14": -1.27, "C15": 0.02, "C19": 0.76, "O20": -1.04, "C21": -0.06, "C23": 0.72, "C24": 0.01, "O28": -1.04, "C29": 0.01, "C33": 0.68, "O34": -1.32, "C35": -0.04, "C37": 0.85, "C38": 0.01, "O42": -1.12}, "work_function_eV": {"the_layer_alone": 5.29, "with_it": 3.82}, "structure_Å": "Rh1 0.00 0.00 3.22; C2 3.37 0.67 3.67; H3 4.32 1.00 4.10; H4 2.87 -0.08 4.29; C5 2.48 1.78 3.32; O6 1.24 1.67 3.14; C7 3.19 2.99 2.79; H8 4.14 3.11 3.34; C9 2.43 4.35 2.74; C10 2.87 5.29 3.85; H11 2.38 6.27 3.73; H12 2.57 4.86 4.82; H13 3.96 5.44 3.84; O14 1.00 4.17 2.90; C15 -2.81 2.03 5.84; H16 -3.31 2.67 5.09; H17 -2.08 2.65 6.37; H18 -3.57 1.65 6.53; C19 -2.11 0.91 5.11; O20 -1.00 1.25 4.57; C21 -2.68 -0.37 5.07; H22 -3.58 -0.52 5.67; C23 -2.22 -1.50 4.38; C24 -2.87 -2.82 4.67; H25 -2.65 -3.10 5.71; H26 -3.96 -2.75 4.56; H27 -2.50 -3.59 3.99; O28 -1.26 -1.55 3.52; C29 0.52 -5.04 4.76; H30 -0.43 -5.27 4.25; H31 0.46 -5.43 5.79; H32 1.31 -5.57 4.20; C33 0.76 -3.57 4.77; O34 1.18 -2.98 3.68; C35 0.61 -2.83 5.92; H36 0.38 -3.38 6.83; C37 0.77 -1.41 6.06; C38 0.69 -0.83 7.45; H39 1.55 -0.16 7.61; H40 -0.22 -0.20 7.51; H41 0.66 -1.59 8.24; O42 0.98 -0.59 5.13; B(l) 0.04 0.08 1.13; B(l) -1.38 0.87 1.87; B(l) 0.84 -1.48 1.49; B(l) 3.50 0.07 2.18; B(l) 3.52 2.62 1.24; B(l) 2.53 4.77 1.20; B(l) 0.32 4.41 1.75; B(l) 1.08 -3.12 2.25"}, "doubts": ["Some of these results are doubtful; see the notes after them."], "notes_on_the_results": {"doubts": ["Rh(CH3C(O)CHC(CH2)O)(acac)2* moves an atom of the slab or the layer by 1.22 Å, so it doesn't simply lie on the face as that was cut."]}, "run_times": ["a search for a fragment's layers with the learned potential PET-MAD (137 atoms): 9,647 s on 16 vCPUs (Intel Xeon).", "anneals by molecular dynamics, and relaxations with a learned potential, and not DFT (137 atoms): 132 s on one shared H100.", "relaxations with a learned potential, and not DFT, 2 runs (137 to 179 atoms): 2 to 71 s each on one shared H100.", "rev-vdW-DF2 relaxation of a slab in our DFT code, 8 runs (137 to 179 atoms): 223 to 2,124 s each on 16 vCPUs (AMD EPYC, Intel Xeon).", "rev-vdW-DF2 single point on a slab in our DFT code, with a search for lower electronic states, 3 runs (137 atoms): 84 to 3,332 s each on 16 vCPUs (AMD EPYC, Intel Xeon).", "a search for a fragment's poses with the learned potential PET-MAD (179 atoms): 4,521 s on 16 vCPUs (Intel Xeon).", "a run of our DFT code that needed more memory, 3 runs (137 to 179 atoms): 408 to 416 s each on 16 vCPUs (AMD EPYC).", "rev-vdW-DF2 single point on a slab in our DFT code, with a search for lower electronic states, 3 runs (137 to 179 atoms): 531 to 771 s each on 32 vCPUs (AMD EPYC).", "r²SCAN+rVV10 single point on a slab in our DFT code, with a search for lower electronic states, 3 runs (137 to 179 atoms): 478 to 618 s each on 16 vCPUs (AMD EPYC).", "optB88-vdW single point on a slab in our DFT code, with a search for lower electronic states, 3 runs (137 to 179 atoms): 201 to 486 s each on 16 vCPUs (AMD EPYC, Intel Xeon).", "RPBE single point on a slab in our DFT code, with a search for lower electronic states, 3 runs (137 to 179 atoms): 183 to 390 s each on 16 vCPUs (AMD EPYC, Intel Xeon).", "rev-vdW-DF2 force constants of an adsorbate by finite differences in our DFT code, 7 runs (179 atoms): 2,475 to 3,951 s each on 16 vCPUs (AMD EPYC, Intel Xeon)."]}